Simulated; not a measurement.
{"formula": "Li2Fe2NpO6", "space_group": "C2/m", "property": "electric field gradients and quadrupole couplings", "method": {"name": "r²SCAN+U (U = 2.5 eV on Fe and 1 eV on Np)", "program": "dft", "known_error": "In our tests on 74 crystals, none a known magnet or with a U, 83 quadrupole couplings lay typically 10% from the measured ones, but small ones can be far off, and in four salts with nearly degenerate d orbitals Fe's Mössbauer splittings were mostly 1.6 to 3 times too large."}, "notes": ["The gradients are for atoms at rest. Vzz is the tensor's principal value of largest size. A coupling is the size of eQVzz/h, for the isotope's tabulated quadrupole moment Q (Stone, IAEA, INDC(NDS)-0833, 2021). A site's number counts its element's sites in the structure's order.", "Spin–orbit coupling is left out, which can move the gradients at and beside Np. In our tests it moved some heavy elements' by next to nothing, and Bi's in Bi₂Se₃ by over half.", "The gradients are those of the magnetic state, whose order, uneven filling of the orbitals or slight distortion can give a site a gradient or an asymmetry that the structure's symmetry forbids. Where it makes a site's atoms differ, the largest is given. An NQR line leaves out the hyperfine field of that order, which would split it.", "The remaining notes are on the crystal's structure and ground state.", "The ground state's moments on neptunium are the spins alone, without the orbital moments that spin–orbit coupling brings. The real moments on neptunium, and their order, may be quite different, or they may vanish.", "In our tests on oxides, the gap in r²SCAN with a U missed measured ones by 0.5 eV on average, and was about as often too wide as too narrow.", "r²SCAN+U can choose the wrong magnetic order, or give one to a crystal that really has none."], "caution": "Some of these results are doubtful; see the notes after them.", "structure": {"cell": {"a": 5.741, "b": 8.767, "c": 5.496, "beta": 116.43}, "sites": [["Li", "4g", 0, 0.3455, 0], ["Fe", "4h", 0, 0.1792, 0.5], ["Np", "2a", 0, 0, 0], ["O", "4i", 0.2217, 0, 0.7817], ["O", "8j", 0.2161, 0.1767, 0.2476]], "relaxed_in": "r²SCAN+U (U = 2.5 eV on Fe and 1 eV on Np)", "starting_structure": "a calculated one from the Alexandria database"}, "values": {"sites": {"Li": {"Vzz_1e21_V_per_m2": 0.26, "asymmetry": 0.13, "Vzz_axis": "at 86° to its shortest bond (to O)", "isotope": "7Li", "quadrupole_coupling_size_MHz": 0.247, "highest_NQR_line_MHz": 0.124}, "Fe": {"Vzz_1e21_V_per_m2": 16.7, "asymmetry": 0.21}, "Np": {"Vzz_1e21_V_per_m2": null}, "O1": {"Vzz_1e21_V_per_m2": 0.81, "asymmetry": 0.34, "isotope": "17O", "quadrupole_coupling_size_MHz": 0.503, "highest_NQR_line_MHz": 0.148}, "O2": {"Vzz_1e21_V_per_m2": -4.09, "asymmetry": 0.7, "isotope": "17O", "quadrupole_coupling_size_MHz": 2.53, "highest_NQR_line_MHz": 0.704}}}, "ground_state": {"method": "r²SCAN+U", "program": "dft", "energy_above_hull_meV_per_atom": 188, "magnetic_order": "antiferromagnetic"}, "notes_on_the_results": {"notes": ["In 10²¹ V/m², Vzz comes out as +28.3 (asymmetry 0.82) at Np. That isn't given as a value, since the f shell may be partly filled, and this calculation can't be relied on for which of its orbitals are filled.", "Where the asymmetry is near 1, Vzz's sign and axis say little.", "The remaining notes are on the crystal's structure and ground state.", "The electrons with a U may settle in several states, and this is the lowest that a search found in this cell."]}, "run_times": {"this_property": ["r²SCAN+U single point with electric field gradients (22 atoms, 168 k-points, spin-polarised): 21 s on 16 vCPUs (AMD EPYC)."]}}